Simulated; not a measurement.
{"material": "amorphous Si₆₄B₃₆ at 2.259 g/cm³", "family": "covalent amorphous films", "design": {"base": "Si", "second": "B", "second_percent": 36, "third": null, "third_percent": 0, "fourth": null, "fourth_percent": 0, "packing": 96}, "nominal_atomic_percent": {"B": 36.0, "Si": 64.0}, "method": "One cell of this glass, which learned potentials quenched from the melt and DFT then relaxed. One cell's values scatter about the glass's. Springs hindered gas molecules from forming while it was hot, and where there is Si they also hinder any O from bonding to C or H. The density is an input. So fast a quench leaves far more dangling bonds than a real film has, and the composition may really crystallise or unmix. VASP then calculated the cells in r²SCAN+rVV10 at one k-point, without spin. A cell counts as relaxed if no force is over 0.15 eV/Å. A learned potential proposes how the ions follow a strain or a field, and directions in which it slides are pinned. That can leave one cell's modulus a fifth too high. The moduli are Voigt's averages, an upper bound. Neighbours are counted within 0.4 Å of the sum of their covalent radii but not across four-membered rings, and their means are over the atoms other than hydrogen. The mean bond length averages each kind of bond's median, and leaves out bonds to hydrogen. The formation energy is from the elements' crystals and molecules, whose runs had their own cutoff and k-meshes, with no correction. The electrons' responses are plain r²SCAN's. The spectrum is of independent electrons on a finer mesh, with the empty bands raised by HSE06's shift. The index is at 633 nm, from ε∞ in a finite field, with that spectrum's dispersion. A defect's absorption can pull a cell's index below √ε∞.", "check_against_measurements": {"summary": "Against measurements on deposited films, at their measured densities, this method's mean error, and its root-mean-square error in a change, were: Young's modulus 15% high and 31% (9 cases, and 4 with no value); index 31% high and 76% (10 cases, and 7 with no value); dielectric constant κ 4% low and 23% (13 cases, and 1 with no value). Over amorphous materials of all sorts, they were 1% high and 2% for 50 bond lengths, and 1% high and 13% for 53 coordination numbers. The index did no better than predicting no change. No formation energy or thermal conductivity was compared.", "properties": {"Young's modulus": {"bar": "missed, with an error in a change of 31%, against a bar of 22% and 143% for predicting no change", "least_change_taken_as_resolved": "37%"}, "dielectric constant κ": {"bar": "missed, with an error in a change of 23%, against a bar of 15% and 40% for predicting no change", "least_change_taken_as_resolved": "27%"}, "mean bond length": {"bar": "missed, with an error in a change of 2.7% among films, against a bar of 2% and 22% for predicting no change", "least_change_taken_as_resolved": "4%"}, "mean coordination number": {"bar": "missed, with an error in a change of 13% (15% among films), against a bar of 10% and 69% for predicting no change", "least_change_taken_as_resolved": "17%"}}, "failed": {"refractive index": "an error in a change of 76%, against a bar of 3.5% and 18% for predicting no change"}}, "atoms_in_the_cell": {"B": 36, "Si": 64}, "density_g_per_cm3": 2.259, "youngs_modulus_gpa": 126.672, "mean_coordination": 4.58, "mean_bond_length_angstrom": 2.127, "formation_energy_ev_per_atom": 0.311, "pressure_gpa": -2.965, "bulk_modulus_gpa": 75.763, "shear_modulus_gpa": 51.857, "failures": [], "structure_from_the_learned_potential": {"cubic_cell_side_angstrom": 11.714, "positions_angstrom": {"B": [[0.939, 7.671, 4.114], [0.036, 1.739, 6.499], [4.964, 8.118, 8.427], [7.058, 2.405, 10.895], [9.97, 6.908, 5.877], [2.084, 3.895, 7.168], [1.992, 4.938, 5.643], [7.211, 6.249, 7.069], [0.182, 3.242, 3.836], [8.612, 5.913, 6.061], [11.149, 3.363, 5.785], [2.171, 7.058, 3.223], [3.322, 3.796, 5.818], [2.996, 2.277, 6.648], [6.136, 4.909, 4.582], [5.65, 5.833, 6.186], [0.537, 4.668, 6.564], [5.057, 4.183, 5.932], [7.535, 2.354, 5.927], [6.084, 2.819, 6.758], [7.058, 6.345, 5.283], [5.945, 4.395, 1.113], [6.032, 3.019, 5.053], [1.587, 1.221, 5.602], [2.037, 3.858, 4.167], [7.275, 3.74, 0.273], [11.632, 1.825, 4.802], [7.686, 3.188, 7.526], [0.46, 4.619, 4.818], [4.295, 9.387, 7.671], [1.494, 2.074, 3.971], [1.499, 1.841, 7.358], [0.397, 3.194, 7.438], [8.08, 5.235, 4.464], [8.283, 4.931, 7.62], [2.966, 2.335, 4.841]], "Si": [[1.809, 10.912, 5.36], [10.941, 0.012, 11.048], [10.641, 8.169, 0.276], [8.99, 7.787, 1.896], [2.955, 8.61, 2.23], [4.653, 3.959, 9.615], [6.929, 8.468, 1.07], [7.566, 10.648, 0.64], [1.394, 10.855, 10.795], [8.41, 0.464, 5.977], [5.222, 7.768, 2.492], [10.756, 2.938, 2.072], [4.807, 1.866, 4.007], [4.486, 7.596, 6.295], [5.237, 11.053, 6.959], [10.519, 9.77, 7.696], [5.214, 2.453, 1.705], [10.399, 5.965, 11.08], [9.123, 3.831, 5.982], [2.829, 5.183, 2.835], [7.588, 10.106, 4.8], [3.16, 10.691, 3.41], [9.293, 4.447, 0.898], [10.494, 0.436, 7.411], [3.184, 0.702, 10.612], [8.709, 1.866, 2.595], [9.838, 8.894, 5.639], [6.917, 7.849, 8.233], [7.086, 1.246, 0.858], [10.2, 1.528, 9.493], [8.519, 9.961, 2.674], [7.913, 1.888, 9.129], [1.952, 0.289, 8.658], [2.538, 4.479, 0.573], [11.539, 0.726, 1.467], [0.719, 8.345, 8.158], [9.853, 5.412, 8.864], [2.691, 4.868, 8.81], [1.349, 8.798, 0.308], [9.388, 9.965, 11.012], [9.294, 5.765, 2.912], [0.952, 5.044, 10.615], [7.706, 3.316, 4.065], [0.149, 9.466, 4.476], [11.337, 6.396, 7.266], [5.264, 5.371, 2.767], [3.072, 2.164, 0.728], [8.485, 9.534, 8.847], [5.261, 1.697, 9.923], [11.191, 6.299, 4.306], [7.362, 11.467, 8.036], [1.996, 0.903, 2.396], [6.112, 4.588, 7.846], [11.256, 3.575, 9.182], [3.923, 6.823, 9.616], [6.204, 8.105, 4.691], [5.274, 11.305, 4.529], [10.741, 10.68, 2.83], [2.391, 9.961, 7.46], [4.618, 5.272, 11.475], [2.403, 6.883, 5.342], [10.041, 0.702, 4.187], [4.734, 1.561, 7.55], [1.704, 7.4, 10.151]]}}, "structure_relaxed_by_dft": {"cubic_cell_side_angstrom": 11.714, "positions_angstrom": {"B": [[1.117, 7.66, 3.858], [0.081, 1.728, 6.515], [5.06, 8.096, 8.682], [7.075, 2.385, 10.937], [10.148, 6.9, 5.799], [2.209, 4.263, 7.097], [2.021, 5.039, 5.527], [7.292, 6.339, 7.003], [0.14, 3.244, 3.851], [8.719, 5.976, 5.995], [11.23, 3.4, 5.735], [2.588, 7.004, 3.021], [3.395, 3.844, 5.894], [2.878, 2.478, 6.824], [6.222, 4.893, 4.6], [5.723, 5.895, 6.145], [0.608, 4.684, 6.552], [5.111, 4.198, 5.937], [7.538, 2.335, 5.933], [6.076, 2.812, 6.774], [7.145, 6.393, 5.204], [6.015, 4.316, 1.154], [6.031, 2.93, 5.067], [1.543, 1.216, 5.577], [1.937, 3.883, 4.084], [7.358, 3.708, 0.284], [11.642, 1.839, 4.82], [7.7, 3.224, 7.511], [0.485, 4.669, 4.775], [4.472, 9.179, 7.548], [1.509, 2.079, 3.965], [1.515, 1.545, 7.355], [0.749, 3.168, 7.473], [8.152, 5.21, 4.451], [8.354, 4.984, 7.57], [2.897, 2.476, 4.889]], "Si": [[2.088, 10.979, 5.402], [10.57, 11.693, 11.081], [10.141, 8.085, 0.175], [8.576, 7.75, 1.953], [1.879, 8.731, 2.278], [4.794, 4.032, 9.566], [6.323, 8.591, 1.893], [7.34, 10.582, 1.018], [1.029, 10.896, 10.768], [8.426, 0.451, 5.948], [4.579, 7.403, 2.838], [10.77, 2.972, 2.059], [4.666, 1.901, 4.016], [4.608, 7.683, 6.044], [5.214, 11.019, 6.992], [10.634, 9.802, 7.787], [5.148, 2.417, 1.694], [10.339, 5.886, 11.033], [9.167, 3.872, 5.956], [2.858, 5.001, 2.663], [8.121, 9.963, 4.936], [2.97, 10.695, 3.053], [9.298, 4.415, 0.885], [10.499, 0.47, 7.435], [3.391, 0.271, 10.668], [8.729, 1.89, 2.597], [10.111, 8.874, 5.704], [6.999, 7.883, 8.267], [7.067, 1.231, 0.953], [10.173, 1.595, 9.504], [8.809, 9.926, 2.736], [7.89, 1.943, 9.098], [2.026, 0.077, 8.751], [2.6, 4.339, 0.435], [11.495, 0.781, 1.346], [0.771, 8.296, 8.189], [9.93, 5.348, 8.807], [2.826, 5.074, 8.838], [0.724, 8.825, 0.226], [8.952, 9.952, 11.09], [9.307, 5.778, 2.873], [0.956, 5.066, 10.636], [7.714, 3.29, 4.083], [0.438, 9.521, 4.395], [11.406, 6.371, 7.269], [5.302, 5.173, 2.812], [3.128, 2.037, 0.54], [8.5, 9.626, 8.807], [5.254, 1.713, 9.954], [11.265, 6.348, 4.152], [7.37, 11.54, 8.011], [1.94, 0.999, 2.275], [6.173, 4.65, 7.77], [11.437, 3.559, 9.182], [3.962, 6.954, 9.921], [6.465, 8.215, 4.504], [4.609, 11.306, 4.608], [10.931, 10.778, 2.838], [2.53, 9.804, 7.484], [4.716, 5.205, 11.497], [2.569, 6.932, 5.092], [10.07, 0.738, 4.189], [4.66, 1.614, 7.606], [1.648, 7.447, 10.244]]}}, "run_times": ["melt and quenches on learned NEPs in LAMMPS, and an anneal on PET-MAD-S 1.6, 6 runs (100 atoms): 4,088 to 5,105 s each on 4 vCPUs (AMD EPYC).", "r²SCAN+rVV10 relaxation in VASP, 6 runs (100 atoms): 265 to 1,264 s each on 16 vCPUs (AMD EPYC, Intel Xeon).", "r²SCAN response to a field in VASP, with no result, 3 runs: 46 to 65 s each on 16 vCPUs (AMD EPYC).", "r²SCAN+rVV10 elastic constants in VASP, 6 runs (100 atoms): 498 to 1,369 s each on 16 vCPUs (AMD EPYC, Intel Xeon).", "HSE06 levels in VASP, 4 runs (100 atoms): 48 to 76 s each on 16 vCPUs (AMD EPYC, Intel Xeon).", "r²SCAN optical spectrum in VASP, 4 runs (100 atoms): 293 to 572 s each on 16 vCPUs (AMD EPYC).", "r²SCAN response to a field in VASP (100 atoms): 941 s on 16 vCPUs (Intel Xeon).", "r²SCAN+rVV10 force constants in VASP (100 atoms): 404 s on 16 vCPUs (Intel Xeon)."]}